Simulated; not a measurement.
{"formula": "YIn3S6", "space_group": "P2_1/m", "property": "point defect", "of": {"defect": "interstitial H"}, "method": {"name": "HSE06 supercell at one k-point, with the atoms held where r²SCAN left them after a search in PBEsol, and corrected for its size", "program": "VASP 6.6.1, with our DFT code for the band gap and the permittivities, and pydefect 0.10.1 for the correction", "known_error": "Hydrogen's levels were 0.09 eV from measured ones on average in eight semiconductors."}, "notes": ["Charges from +1 to −1 were calculated, in a supercell of 60 atoms whose images lie 10.8 Å apart. There, at one mean-value k-point, away from Γ, VASP relaxed eleven defect structures with PBEsol, and then, with r²SCAN, the best at each charge that the defect held. A relaxation stops, often at its first step in the second functional, once it is predicted to gain under 4 meV more in the first or 8 meV in the second, and that gain is counted. One that runs out of steps may have up to 50 meV left. The size correction (after Kumagai and Oba) uses a static permittivity of 17 to 22 by axis.", "Only its likeliest places were calculated, so a lower one may have been missed. Only the nearest neighbours are listed, so longer bonds may be left out.", "A shallow level's depth isn't the hybrid's own, since the model takes its mass and permittivity from the study in r²SCAN.", "The remaining notes are on the crystal's structure and ground state.", "The gap in r²SCAN is typically 20 to 30% too narrow, by our tests."], "caution": "Some of these results are doubtful; see the notes after them.", "structure": {"cell": {"a": 10.85, "b": 3.852, "c": 11.221, "beta": 111.95}, "sites": [["Y", "2e", 0.2019, 0.25, 0.051], ["In", "2e", 0.334, 0.25, 0.4387], ["In", "2e", 0.5962, 0.25, 0.1692], ["In", "2e", 0.9824, 0.25, 0.7048], ["S", "2e", 0.1049, 0.25, 0.4515], ["S", "2e", 0.2396, 0.25, 0.7976], ["S", "2e", 0.5616, 0.25, 0.3961], ["S", "2e", 0.5895, 0.25, 0.9283], ["S", "2e", 0.7606, 0.25, 0.7449], ["S", "2e", 0.9631, 0.25, 0.101]], "relaxed_in": "r²SCAN", "starting_structure": "a calculated one from the Alexandria database"}, "values": {"host_band_gap_eV": 1.98, "stable_charges": [1, 0], "transition_levels": [{"charges": "+1/0", "above_valence_band_eV": 1.98, "below_conduction_band_eV": 0.0, "kind": "shallow donor"}]}, "ground_state": {"method": "r²SCAN", "program": "our DFT code", "energy_above_hull_meV_per_atom": 34, "magnetic_order": "none"}, "notes_on_the_results": {"notes": ["VASP then ran HSE06 on two of the defect's structures and on the perfect cell, with the atoms held. Those are the states that were stable in r²SCAN or might become so, and the hybrid hasn't tested any other charge. The valence-band top is the perfect cell's highest level, moved by r²SCAN's step from its k-point to the true top, and the gap of 2.0 eV is HSE06's by our DFT code.", "As the Fermi level rises through the gap, the defect's charge goes from +1 to 0. (+1/0) is shallow: no deeper state of its electron was found, and a hydrogen-like model with a calculated band mass of 0.23 free-electron masses binds it by under 0.01 eV. No negative state was found to be stable in the gap.", "Counting from the valence-band top, the study from r²SCAN's energies, in the same gap, has (+1/0) shallow, under 0.01 eV from the conduction-band bottom by a hydrogen-like model.", "At a charge of +1, it has 1 S at 1.40 Å.", "In HSE06 some of the charge is in a band at a charge of 0, so that state is left out.", "These further numbers aren't settled. A state at a charge of 0 isn't counted, since some of the charge is in a band. If it is counted, then by HSE06's own states, at +1 and 0, (+1/0) lies 0.26 eV inside the conduction band. The energy of so spread an electron depends on the cell. At its one k-point, the perfect crystal's lowest empty level lies 0.44 eV above the conduction-band bottom, and the electron gains up to 0.10 eV by exchange with itself."]}, "run_times": {"this_property": ["Our DFT code, r²SCAN single point (20 atoms, 24 k-points): 14 s on 4 vCPUs (Intel Xeon 6975P-C).", "Our DFT code, HSE06 single point with band energies (20 atoms, 30 k-points, bands at 3 k-points): 3.9 min on 16 vCPUs (AMD EPYC).", "Our DFT code, r²SCAN single point with band energies (20 atoms, 48 k-points, bands at 4 k-points): 21 s on 4 vCPUs (Intel Xeon).", "Our DFT code, r²SCAN DFPT Γ-point phonons, permittivity and Born charges with their ground state (20 atoms, 40 k-points, further k-points of its own for the field's response): 5.2 min on 4 vCPUs (AMD EPYC).", "pydefect, finite-size charge corrections, 15 runs: 2 s each on 4 vCPUs (Intel Xeon), summing to 30 s.", "Its runs, timed or not, include those on the perfect crystal, and the semilocal search for the defect's structures."]}}